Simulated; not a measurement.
{"formula": "HfRh", "space_group": "Pm-3m", "property": "relaxed structure and ground state", "method": {"name": "SCAN", "program": "VASP 6.6.1", "in_general": "The crystal is relaxed with density functional theory in VASP, a plane-wave PAW code, using SCAN, a meta-GGA functional, with spin. DFT starts from a learned potential's guess (PET-MAD or PET-OMat) where that lies near the starting structure, and from the starting structure too where the guess goes far. A few collinear magnetic orders are tried wherever a moment survives, and the relaxation keeps the starting symmetry unless such an order lowers it. All this is at 0 K, for perfectly ordered crystals, without zero-point energy, spin–orbit coupling, a Hubbard U or long-range dispersion forces. VASP gives the energies, forces and stresses, and our own optimiser moves the atoms and the cell, with the stress corrected for the finite cutoff."}, "structure": {"cell": {"a": 3.229}, "sites": [["Hf", "1a", 0, 0, 0], ["Rh", "1b", 0.5, 0.5, 0.5]], "relaxed_in": "SCAN", "starting_structure": "a measured one from the Crystallography Open Database", "before_relaxation": {"space_group": "Pm-3m", "cell": {"a": 3.227}, "sites": [["Hf", "1a", 0, 0, 0], ["Rh", "1b", 0.5, 0.5, 0.5]]}}, "values": {"volume_Å3_per_atom": 16.84, "density_g_per_cm3": 13.87, "formation_energy_eV_per_atom": -0.939, "band_gap_eV": 0.0, "magnetic_order": "none"}, "measured": ["Measured at an unlisted temperature: a = 3.227 Å (Zeitschrift für Metallkunde 55, 704, 1964; COD 1522742). The relaxed volume is 0.2% larger."], "notes_on_the_results": {"notes": ["Relaxed HfRh: space group Pm-3m, 2 atoms in the primitive cell, 16.84 Å³ per atom, 13.87 g/cm³", "Neighbours: Hf has 8 Rh at 2.80 Å and 6 Hf at 3.23 Å. Rh has 8 Hf at 2.80 Å and 6 Rh at 3.23 Å.", "Formation energy: −0.939 eV per atom, from hcp Hf (space group P6_3/mmc) and fcc Rh (space group Fm-3m).", "Magnetism: no moments. No lower state came from starting with parallel or opposed spins. The first, coarse run had moments, which died in the relaxation.", "Band gap (SCAN): none, so it is a metal. The density of states at the Fermi level, averaged over about 0.1 eV, is 0.89 per eV per atom."]}, "run_times": {"this_calculation": ["VASP, SCAN single point, 9 runs (light settings): from 20 s (2 atoms, 1,372 k-points) to 5.0 min (4 atoms, 686 k-points, spin-polarised) on 4 vCPUs (AMD EPYC), summing to 16 min.", "The learned potential PET-OMat, finite-difference Hessian to precondition DFT's relaxation, 2 runs (2 atoms): 9 to 12 s each on 4 vCPUs (AMD EPYC).", "VASP, SCAN relaxation, 2 runs (2 atoms, 3 steps): 2.5 min (3,456 k-points) and 3.2 min (1,372 k-points, spin-polarised) on 4 vCPUs (AMD EPYC).", "VASP, SCAN single point with band energies (2 atoms, 1,372 k-points, bands at 140 k-points): 48 s on 4 vCPUs (AMD EPYC).", "Together these used 91 vCPU-minutes."]}}